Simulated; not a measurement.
{"formula": "SrMgZn2Al2", "space_group": "P-3m1", "property": "electric field gradients and quadrupole couplings", "method": {"name": "r²SCAN", "program": "dft", "known_error": "In our tests on 74 crystals, 83 quadrupole couplings of various elements lay typically 10% from the measured ones, and within 25% four times in five, though small ones can be far off."}, "notes": ["The gradients are for atoms at rest. Vzz is the tensor's principal value of largest size. A coupling is the size of eQVzz/h, for the isotope's tabulated quadrupole moment Q (Stone, IAEA, INDC(NDS)-0833, 2021)."], "caution": "Some of these results are doubtful; see the notes after them.", "values": {"sites": {"Sr": {"Vzz_1e21_V_per_m2": -0.94, "asymmetry": 0.0, "isotope": "87Sr", "quadrupole_coupling_size_MHz": 6.91, "highest_NQR_line_MHz": 1.15}, "Mg": {"Vzz_1e21_V_per_m2": -0.02}, "Zn": {"Vzz_1e21_V_per_m2": 4.66, "asymmetry": 0.0, "isotope": "67Zn", "quadrupole_coupling_size_MHz": 13.7, "highest_NQR_line_MHz": 4.12}, "Al": {"Vzz_1e21_V_per_m2": 2.41, "asymmetry": 0.0, "Vzz_axis": "along c", "isotope": "27Al", "quadrupole_coupling_size_MHz": 8.56, "highest_NQR_line_MHz": 2.57}}}, "structure": {"cell": {"a": 4.438, "c": 7.491}, "sites": [["Sr", "1a", 0, 0, 0], ["Mg", "1b", 0, 0, 0.5], ["Zn", "2d", "1/3", "2/3", 0.3029], ["Al", "2d", "1/3", "2/3", 0.697]], "relaxed_in": "r²SCAN", "starting_structure": "a calculated one from the Alexandria database"}, "ground_state": {"method": "r²SCAN", "program": "dft", "energy_above_hull_meV_per_atom": 62, "magnetic_order": "none"}, "notes_on_the_results": {"notes": ["By Löwdin's projections, Al's p orbital along the axis of Vzz holds 0.94 electrons, and the two across it 1.08 each on average. These counts move charge from anions to cations, so they compare only between sites with like neighbours, and to about 0.03 electron. In our tests an imbalance of under 0.2 electron followed the gradient poorly.", "At Sr, Mg and Zn, a coarser mesh of k-points may change the gradient by up to a quarter, or by 0.04 × 10²¹ V/m² where it is small.", "At Mg the asymmetry comes out as 0.00, and 25Mg's coupling and highest NQR line as 0.088 and 0.026 MHz. Only Vzz is given as a value, and it shows only that the gradient is near zero, since in a metal so small a one may be mostly the k-mesh's noise."]}, "run_times": {"this_property": ["r²SCAN single point with electric field gradients (6 atoms, 3,600 k-points): 12 s on 16 vCPUs (AMD EPYC).", "r²SCAN single point with electric field gradients (6 atoms, 1,764 k-points): 20 s on 4 vCPUs (AMD EPYC).", "r²SCAN single point (6 atoms, 847 k-points): 9 s on 4 vCPUs (AMD EPYC).", "Together these used 5.1 vCPU-minutes."]}}